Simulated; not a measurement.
{"formula": "BaTmPuO6", "space_group": "P-31c", "property": "effective masses", "method": {"name": "r²SCAN without spin–orbit coupling or phonons, as the bare bands' conductivity masses, averaged over each edge's carriers at 300 K", "program": "Our DFT code and BoltzTraP2 26.3.1"}, "notes": ["A carrier's mass is the harmonic mean over directions.", "The distance to the next band is the least at one k-point, among the states within 0.1 eV of the edge.", "A density-of-states mass is that of one band with both spins which would hold as many carriers.", "Real 4f levels, which are left out, can lie within the gap, and then take the place of a band edge.", "The moments are held in their order, which a real crystal may have lost at 300 K. Another order, even of nearly the same energy, can halve or double a heavy mass.", "In reality an actinide's 5f bands are much changed by spin–orbit coupling and by correlation, which are left out, so the figures for any edge that is made of them are only a rough guide.", "The remaining notes are on the crystal's structure and ground state.", "Tm is calculated as trivalent, with its 4f electrons held in the core, so their moment and levels are left out. Its PAW file is pslibrary's, regenerated with an added f projector that was set by agreement with VASP.", "Tm's empty 4f level may really lie below the conduction band, and narrow the gap.", "A partly filled 5f shell has several states in r²SCAN, and a calculation can end in one that is up to 0.1 eV per atom above the lowest, with another gap and another ranking of the magnetic orders.", "r²SCAN puts the filled 5f levels of plutonium too high and the empty ones too low, so the real gap may be much wider than r²SCAN's, as it was by 1.5 to 2 eV in our tests of three dioxides.", "With spin–orbit coupling a gap in r²SCAN is usually too narrow, so it needn't be nearer the real one than the gap without.", "The ground state's values with spin–orbit coupling are our DFT code's without it, plus the changes that VASP finds in r²SCAN, since our DFT code can't add it with our PAW files that hold 4f electrons in the core.", "r²SCAN can choose the wrong magnetic order, or give one to a crystal that really has none."], "caution": "Some of these results are doubtful; see the notes after them.", "values": {"electron_mass_mₑ": 20, "electron_masses_by_direction_mₑ": {"in the ab plane": 18, "along c": 26}, "electron_density_of_states_mass_mₑ": 14, "effective_density_of_conduction_states_at_300_K_per_cm3": 1.2e+21, "conduction_bottom_at": "M", "distance_to_the_next_conduction_band_of_its_spin_eV": 0.0, "distance_to_the_conduction_bottom_of_the_other_spin_eV": 0.16, "hole_mass_mₑ": 3.9, "hole_masses_by_direction_mₑ": {"in the ab plane": 6.0, "along c": 2.2}, "hole_density_of_states_mass_mₑ": 2.5, "effective_density_of_valence_states_at_300_K_per_cm3": 9.8e+19, "valence_top_at": "Γ", "distance_to_the_next_valence_band_of_its_spin_eV": 0.08, "distance_to_the_valence_top_of_the_other_spin_eV": 0.14}, "structure": {"cell": {"a": 5.721, "c": 11.011}, "sites": [["Ba", "2b", 0, 0, 0], ["Tm", "2c", "1/3", "2/3", 0.25], ["Pu", "2d", "2/3", "1/3", 0.25], ["O", "12i", 0.0277, 0.3891, 0.6503]], "relaxed_in": "r²SCAN", "starting_structure": "a calculated one from the Alexandria database"}, "ground_state": {"method": "r²SCAN", "program": "our DFT code", "energy_above_hull_meV_per_atom": 65, "magnetic_order_without_4f_moments": "ferromagnetic", "kind_of_order_is_decided_in_this_method": false}, "notes_on_the_results": {"notes": ["The remaining notes are on the crystal's structure and ground state.", "The ground state's moments on plutonium are the spins alone, without the orbital moments that spin–orbit coupling brings. The real moments on plutonium, and their order, may be quite different, or they may vanish.", "The magnetic order is undecided, since the lowest states are too close to rank with confidence.", "The gap depends on the order: in r²SCAN and on the same k-points, another state, with opposed spins and no net moment, has a gap that is 0.08 eV wider.", "The ground state's band edges weren't searched for again with spin–orbit coupling, so its gap with that may be too wide."], "on_the_method": {"known_error": "We have no test on magnets or on bands as narrow as its electrons' and holes', whose masses depend strongly on the functional, and whose real carriers often hop as small polarons."}}, "run_times": {"this_property": ["Our DFT code, r²SCAN single point with band energies, 5 runs (18 atoms, 150 k-points, spin-polarised): from 15 s (bands at 28 k-points) to 43 s (bands at 320 k-points) on 16 vCPUs (AMD EPYC), summing to 2.5 min.", "BoltzTraP2, band interpolation and Boltzmann transport (18 atoms, 24 bands, 193 irreducible k-points): 8 s on 4 vCPUs (AMD EPYC).", "Together these used 41 vCPU-minutes."]}}